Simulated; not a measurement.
{"material": "amorphous SiO₂/largely crystalline HfO₂ with an oxide layer of 50% Ac and 50% Ge", "family": "dipole layers between amorphous silica and largely crystalline hafnia", "design": {"dopant": "Ge", "codopant": "Ac", "share": 50}, "added_cations_1e14_per_cm2": {"Ac": 3.63, "Ge": 3.63}, "method": "Learned potentials made this structure. NEP89 quenched the two films, and PET-MAD relaxed them, and then, with every mass set to 25 u, melted the middle of the stack at 5000 K, held it at 3200 K for 4.5 ps, cooled it to 1400 K in 9 ps and then to 100 K, and relaxed it. r²SCAN at 500 eV (PAW, Γ point, dipole correction) then relaxed it for up to 12 steps, towards 0.12 eV/Å. Atoms tagged 0 stayed where the potentials put them, and those tagged 2 moved as one body. The undoped stacks' and crystalline oxides' values were calculated beforehand in the DFT code, with the same PAW files. A threshold shift is the vacuum step of a blank, which is the same stack with a layer of HfO₂, less this stack's.", "check_against_measurements": "This method missed its check: for six elements, differences between mean shifts were 0.32 V off, where 0.25 was allowed and predicting no change gives 0.44. That supports a large change's direction, and not its size. The other quantities are unchecked. No measured shift was compared for Ac. No measured shift was compared for Ge.", "limits": "There is no silicon channel, gate metal or fixed charge, and the layer was put at the interface by hand. The potentials have no explicit long-range electrostatics. PET-MAD's energies favour large dipoles more than r²SCAN's do, so it probably exaggerates differences between layers. The slab's free faces can set its gap. The melt's height is fixed by an assumed volume for each oxide, which the added thickness mostly repeats.", "note": "This is one small glass. Its step scatters from glass to glass by 0.6 to 1.2 V, depending on the layer, so only the mean of many is a prediction. A state's shares are as the DFT code divides it among the atoms, and another division would give other shares.", "zero_of_the_shifts": "The blank only adds HfO₂ to HfO₂, which should shift nothing, yet its vacuum step lies 0.26 ± 0.05 V from that of the stack with no layer, for an unknown cause. So the zero of these shifts is unsure by about that much, and those from the blank were mostly more negative than the measured ones.", "threshold_shift_of_all_cells_V": {"mean": -0.442, "standard_error": 0.082, "cells": 124, "mean_from_the_stack_with_no_layer": -0.177}, "r2SCAN": {"vacuum_step_hafnia_less_silica_eV": -1.512, "slab_gap_eV": 4.207, "highest_filled_state_shares": {"O": 0.94, "Si": 0.0, "Hf": 0.03, "Ac": 0.03, "Ge": 0.0}, "lowest_empty_state_shares": {"O": 0.39, "Si": 0.0, "Hf": 0.6, "Ac": 0.0, "Ge": 0.0}, "threshold_shift_V": -0.383, "largest_force_left_eV_per_angstrom": 0.492, "dopants": {"Ac": {"effective_coordination_number": 6.46, "oxygen_bond_angstrom": 2.57, "share_of_its_oxygens_on_Si": 0.41, "share_of_its_oxygens_on_Hf": 0.45}, "Ge": {"effective_coordination_number": 4.1, "oxygen_bond_angstrom": 1.781, "share_of_its_oxygens_on_Si": 0.31, "share_of_its_oxygens_on_Hf": 0.44}}, "Si_O_Si_bridges": 45, "oxygens_on_one_Si": 7, "O_O_bonds": 0}, "structure_from_the_learned_potentials": {"cell_angstrom": [10.5, 10.5, 29.0], "elements": "O O O O Si Si O Si Si Si Si O O Si O O O O Si O O O Si O O O Si Si O Si Si Si Si O O O O Si O O O Si O Si O O O O Si O O O O O O Si Si O Si O O O O O Si O O O O Si O O Hf O O O O O O O O O O O O O O Hf O Hf O Hf O O Hf O O O O O Hf Hf O Hf O O O O O Hf O Hf Hf Hf O Hf O Hf O Hf O O O O O O Hf Hf Hf O Hf O O O Hf Hf Hf O O O O Hf Hf O O O O Ac O Ge Ac O O O O O O O O Ge Ac O Ge Ge O Ac", "tags": "1110011010111111010010010010010001010111011110111000001101001110101001011121111211222112221122121211212122222221122212121212111222121121211211121111111111111111111111", "positions_angstrom": [[2.12, 4.13, 11.008], [8.334, 7.461, 14.295], [2.758, 3.83, 13.691], [1.158, 9.436, 7.228], [10.282, 9.322, 8.034], [7.274, 4.797, 11.441], [0.802, 10.318, 11.742], [3.871, 9.848, 6.542], [2.775, 3.255, 12.208], [7.702, 5.45, 6.494], [3.4, 0.418, 9.376], [4.206, 6.788, 10.923], [0.774, 6.198, 10.632], [8.98, 5.992, 13.887], [4.486, 8.643, 12.813], [8.926, 1.728, 13.346], [6.388, 6.367, 6.295], [9.907, 1.775, 10.828], [8.786, 3.986, 8.887], [4.925, 8.612, 6.372], [10.375, 4.241, 9.226], [4.45, 1.598, 8.864], [5.206, 7.167, 7.055], [6.31, 5.621, 16.508], [5.641, 7.363, 8.62], [8.546, 9.056, 5.454], [3.949, 7.142, 12.482], [4.771, 2.083, 7.351], [7.656, 3.997, 5.76], [1.229, 4.837, 9.859], [1.164, 9.407, 5.616], [3.706, 4.853, 7.951], [9.131, 0.048, 5.857], [4.826, 4.946, 9.137], [3.899, 6.18, 7.015], [8.113, 3.944, 10.343], [9.299, 10.493, 7.487], [8.616, 1.271, 11.761], [8.696, 10.138, 11.57], [4.564, 6.272, 13.679], [9.624, 7.906, 7.574], [10.077, 9.408, 11.192], [2.256, 7.196, 12.653], [5.756, 2.24, 12.282], [3.656, 10.212, 10.814], [0.422, 7.996, 5.208], [1.89, 1.143, 9.639], [6.692, 6.112, 10.697], [5.348, 6.323, 9.846], [3.931, 3.467, 7.119], [6.352, 2.299, 7.218], [4.395, 0.877, 6.308], [0.125, 0.099, 5.151], [2.744, 9.601, 5.358], [8.941, 5.036, 15.168], [0.964, 1.252, 10.975], [9.46, 7.758, 5.938], [10.22, 8.041, 11.991], [7.792, 2.586, 6.565], [8.871, 6.288, 5.718], [7.155, 1.779, 11.419], [6.129, 2.41, 13.969], [8.256, 5.375, 12.606], [8.246, 1.367, 5.575], [4.065, 10.211, 12.447], [8.867, 2.793, 7.776], [1.593, 2.088, 12.213], [2.251, 5.004, 8.649], [7.91, 5.144, 8.1], [0.761, 6.818, 12.095], [3.472, 9.816, 8.13], [10.365, 9.292, 9.623], [2.171, 2.357, 18.486], [10.265, 9.487, 14.953], [1.663, 9.348, 23.846], [5.906, 5.907, 19.811], [0.636, 9.315, 19.96], [8.916, 4.251, 17.842], [3.226, 6.276, 16.209], [6.906, 5.85, 23.849], [3.368, 9.404, 20.195], [3.002, 1.97, 16.216], [1.978, 7.598, 22.03], [9.721, 9.353, 23.797], [9.717, 5.857, 23.804], [2.367, 9.653, 16.316], [6.355, 3.703, 18.648], [5.758, 0.6, 23.418], [4.508, 4.107, 21.836], [8.35, 5.853, 22.327], [5.939, 9.284, 20.004], [4.746, 7.603, 19.713], [4.508, 0.6, 21.831], [7.234, 4.102, 22.034], [7.229, 5.847, 18.267], [7.233, 0.601, 22.033], [0.711, 5.672, 16.461], [4.464, 5.86, 23.794], [8.636, 9.343, 20.188], [8.669, 5.7, 20.16], [5.762, 4.102, 23.421], [4.799, 0.425, 19.81], [7.232, 7.602, 22.036], [4.688, 4.246, 19.705], [1.981, 0.6, 22.029], [9.76, 0.602, 21.843], [9.72, 2.351, 23.798], [6.907, 9.352, 23.849], [1.978, 4.104, 22.024], [3.096, 9.349, 22.313], [4.465, 9.353, 23.786], [10.107, 0.617, 19.742], [2.049, 9.321, 18.504], [0.515, 0.6, 23.424], [9.759, 4.104, 21.844], [5.758, 7.601, 23.422], [0.791, 2.353, 20.061], [0.516, 4.101, 23.425], [6.052, 7.743, 18.073], [0.513, 7.599, 23.428], [3.376, 5.817, 20.107], [1.662, 5.846, 23.848], [1.059, 0.674, 18.208], [1.663, 2.354, 23.84], [8.55, 7.473, 18.341], [3.661, 2.348, 20.038], [7.696, 2.242, 18.102], [3.098, 5.852, 22.316], [8.348, 9.352, 22.325], [4.465, 2.352, 23.785], [10.085, 4.139, 19.746], [6.907, 2.351, 23.845], [8.82, 0.474, 18.201], [3.519, 4.162, 18.041], [8.35, 2.351, 22.324], [10.008, 7.541, 19.692], [3.097, 2.353, 22.311], [3.597, 0.446, 18.193], [8.688, 2.424, 20.001], [9.76, 7.598, 21.843], [0.709, 5.905, 19.713], [2.128, 5.88, 18.103], [7.459, 9.333, 18.512], [4.507, 7.6, 21.833], [6.113, 3.918, 12.066], [7.489, 10.23, 14.19], [0.096, 6.113, 13.437], [4.375, 4.299, 15.387], [3.326, 7.677, 18.329], [8.588, 9.116, 14.997], [5.589, 7.8, 15.591], [7.685, 8.997, 16.462], [7.711, 2.06, 16.115], [5.151, 10.154, 15.916], [1.016, 3.957, 18.196], [2.943, 0.043, 13.566], [4.165, 2.571, 11.8], [6.325, 0.855, 18.589], [0.093, 2.818, 15.859], [7.508, 1.475, 14.508], [1.046, 1.157, 14.558], [0.862, 7.776, 17.905], [3.695, 0.352, 16.369], [10.064, 4.348, 16.384], [5.383, 0.595, 12.52], [1.479, 7.616, 15.264]]}, "structure_after_r2SCAN": {"cell_angstrom": [10.5, 10.5, 29.0], "elements": "O O O O Si Si O Si Si Si Si O O Si O O O O Si O O O Si O O O Si Si O Si Si Si Si O O O O Si O O O Si O Si O O O O Si O O O O O O Si Si O Si O O O O O Si O O O O Si O O Hf O O O O O O O O O O O O O O Hf O Hf O Hf O O Hf O O O O O Hf Hf O Hf O O O O O Hf O Hf Hf Hf O Hf O Hf O Hf O O O O O O Hf Hf Hf O Hf O O O Hf Hf Hf O O O O Hf Hf O O O O Ac O Ge Ac O O O O O O O O Ge Ac O Ge Ge O Ac", "tags": "1110011010111111010010010010010001010111011110111000001101001110101001011121111211222112221122121211212122222221122212121212111222121121211211121111111111111111111111", "positions_angstrom": [[2.111, 3.92, 10.942], [8.563, 6.914, 14.41], [2.967, 3.896, 13.568], [1.158, 9.436, 7.228], [10.282, 9.322, 8.034], [7.288, 4.737, 11.431], [0.761, 10.257, 11.772], [3.871, 9.848, 6.542], [2.896, 3.155, 12.171], [7.702, 5.45, 6.494], [3.39, 0.429, 9.355], [4.153, 6.651, 10.833], [0.87, 6.157, 10.562], [9.246, 5.596, 13.755], [4.656, 8.603, 12.5], [8.864, 1.312, 13.286], [6.388, 6.367, 6.295], [10.008, 1.805, 10.881], [8.786, 3.986, 8.887], [4.925, 8.612, 6.372], [10.363, 4.215, 9.248], [4.45, 1.598, 8.864], [5.206, 7.167, 7.055], [6.844, 5.192, 16.327], [5.641, 7.363, 8.62], [8.546, 9.056, 5.454], [3.955, 7.177, 12.344], [4.771, 2.083, 7.351], [7.656, 3.997, 5.76], [1.25, 4.755, 9.855], [1.164, 9.407, 5.616], [3.706, 4.853, 7.951], [9.131, 0.048, 5.857], [4.883, 4.906, 9.081], [3.899, 6.18, 7.015], [8.023, 3.919, 10.265], [9.299, 10.493, 7.487], [8.664, 1.192, 11.672], [8.675, 10.112, 11.209], [4.408, 6.397, 13.666], [9.624, 7.906, 7.574], [10.064, 9.349, 11.107], [2.269, 7.378, 12.455], [5.918, 2.13, 12.173], [3.619, 10.247, 10.805], [0.422, 7.996, 5.208], [1.884, 1.12, 9.638], [6.66, 6.07, 10.748], [5.367, 6.279, 9.816], [3.931, 3.467, 7.119], [6.352, 2.299, 7.218], [4.395, 0.877, 6.308], [0.125, 0.099, 5.151], [2.744, 9.601, 5.358], [9.318, 4.373, 14.78], [1.02, 1.21, 11.017], [9.46, 7.758, 5.938], [10.139, 7.962, 11.893], [7.792, 2.586, 6.565], [8.871, 6.288, 5.718], [7.289, 1.863, 11.245], [6.252, 2.025, 13.857], [8.446, 5.229, 12.434], [8.246, 1.367, 5.575], [4.323, 10.169, 12.301], [8.867, 2.793, 7.776], [1.79, 1.902, 12.278], [2.251, 5.004, 8.649], [7.91, 5.144, 8.1], [0.798, 6.842, 11.98], [3.472, 9.816, 8.13], [10.53, 9.237, 9.59], [2.963, 1.825, 18.094], [10.67, 8.844, 14.787], [2.472, 8.829, 23.48], [6.642, 5.375, 19.508], [1.457, 8.815, 19.548], [9.518, 3.753, 17.573], [3.721, 5.614, 16.151], [7.715, 5.331, 23.482], [4.121, 8.911, 19.813], [3.402, 1.591, 15.86], [2.787, 7.079, 21.663], [10.53, 8.834, 23.43], [10.526, 5.338, 23.437], [3.18, 9.076, 15.878], [7.107, 3.12, 18.396], [6.567, 0.081, 23.051], [5.317, 3.588, 21.47], [9.159, 5.334, 21.96], [6.677, 8.817, 19.723], [5.556, 7.126, 19.368], [5.317, 0.081, 21.465], [8.042, 3.583, 21.667], [7.989, 5.377, 17.977], [8.041, 0.082, 21.666], [1.021, 5.193, 16.226], [5.273, 5.341, 23.428], [9.478, 8.825, 19.866], [9.396, 5.207, 19.81], [6.571, 3.583, 23.054], [5.502, -0.048, 19.382], [8.041, 7.083, 21.669], [5.488, 3.703, 19.342], [2.79, 0.081, 21.663], [10.569, 0.082, 21.476], [10.529, 1.832, 23.431], [7.716, 8.833, 23.482], [2.787, 3.585, 21.657], [3.905, 8.83, 21.946], [5.274, 8.834, 23.42], [10.925, 0.102, 19.364], [2.923, 8.855, 18.081], [1.324, 0.081, 23.058], [10.568, 3.585, 21.478], [6.566, 7.082, 23.055], [1.566, 1.82, 19.672], [1.325, 3.582, 23.058], [6.981, 7.227, 17.91], [1.322, 7.08, 23.061], [4.112, 5.367, 19.657], [2.471, 5.327, 23.481], [1.843, 0.132, 17.798], [2.472, 1.834, 23.474], [9.428, 7.005, 17.919], [4.415, 1.805, 19.718], [8.447, 1.714, 17.726], [3.907, 5.332, 21.949], [9.157, 8.833, 21.959], [5.274, 1.833, 23.419], [10.808, 3.592, 19.392], [7.715, 1.832, 23.478], [9.632, -0.014, 17.836], [4.297, 3.525, 17.725], [9.159, 1.832, 21.957], [10.831, 7.046, 19.319], [3.906, 1.834, 21.944], [4.415, 0.012, 17.653], [9.475, 1.893, 19.689], [10.569, 7.079, 21.476], [1.414, 5.34, 19.499], [2.837, 5.233, 17.927], [8.224, 8.888, 18.281], [5.316, 7.081, 21.467], [6.202, 3.868, 12.231], [7.886, 9.547, 13.81], [0.298, 5.944, 13.259], [4.914, 3.813, 15.101], [4.433, 7.452, 17.764], [8.966, 8.604, 14.816], [5.896, 7.434, 15.671], [8.07, 8.782, 16.277], [7.955, 1.398, 15.866], [5.847, 10.175, 15.214], [1.791, 3.461, 17.88], [3.484, 0.101, 13.659], [4.3, 2.452, 11.751], [7.161, 0.33, 18.389], [0.355, 2.225, 15.83], [7.379, 0.7, 14.371], [1.127, 0.594, 14.438], [1.846, 7.145, 17.708], [4.194, 0.038, 15.579], [10.468, 3.866, 16.022], [5.7, 0.436, 12.159], [2.043, 6.94, 15.056]]}, "run_times": ["melt and quench of 2 cells with the learned potential PET-MAD, 64 runs (166 atoms): 2,563 to 6,130 s each on 4 vCPUs (AMD EPYC, Intel Xeon).", "r²SCAN relaxation, 128 runs (166 atoms): 280 to 3,673 s each on 16 vCPUs (AMD EPYC, Intel Xeon).", "HSE06 single point, 4 runs (166 atoms): 729 to 1,142 s each on 16 vCPUs (AMD EPYC)."]}